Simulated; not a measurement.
{"solid": "NiAl", "about": "A candidate conductor for atomic layer deposition. It was relaxed from a database's structure, with no shaking. No other forms were searched, so this needn't be the lowest or the usual one.", "method": "Plane-wave PAW DFT, with no Hubbard U or spin–orbit coupling. rev-vdW-DF2 made the structures, and the other functionals are single points on those. Each energy had a search for lower electronic states, and is extrapolated to no smearing. optB88-vdW is close kin to rev-vdW-DF2, so their agreement shows little, and RPBE has no dispersion, which leaves layered and molecular crystals strained or unbound. Every functional's thermal terms come from rev-vdW-DF2's harmonic phonons (by phonopy), at a fixed volume, with no electronic, magnetic or configurational entropy. Melting, sublimation and other changes of phase are ignored.", "lab_check": "Against 26 measured enthalpies of formation of silicides and aluminides, the mean absolute error was 0.032 eV an atom (5.9% of the mean size) in rev-vdW-DF2, 0.046 (8.6%) in r²SCAN+rVV10, 0.049 (9.1%) in optB88-vdW and 0.026 (4.8%) in RPBE. In rev-vdW-DF2, 226 differences between them of over 0.1 eV an atom (0.29 on average) were 15% off, and 100% had the right sign. So rev-vdW-DF2 met our pass mark (0.07 eV an atom and 15%, with differences under 50% off and 85% right in sign). Other solids weren't checked.", "formation_in_eV_an_atom": {"from": "solid Ni and solid Al", "static_energy": {"rev-vdW-DF2": -0.659, "r²SCAN+rVV10": -0.668, "optB88-vdW": -0.657, "RPBE": -0.636}, "agreement_on_that": "The methods agree on the sign, and range over 0.03 eV an atom, or 5% of their mean.", "enthalpy_at_298_K": {"rev-vdW-DF2": -0.657, "r²SCAN+rVV10": -0.667, "optB88-vdW": -0.655, "RPBE": -0.634}, "free_energy_at_200_°C": {"rev-vdW-DF2": -0.651, "r²SCAN+rVV10": -0.661, "optB88-vdW": -0.65, "RPBE": -0.629}, "free_energy_at_300_°C": {"rev-vdW-DF2": -0.65, "r²SCAN+rVV10": -0.66, "optB88-vdW": -0.648, "RPBE": -0.628}, "free_energy_at_400_°C": {"rev-vdW-DF2": -0.649, "r²SCAN+rVV10": -0.659, "optB88-vdW": -0.647, "RPBE": -0.627}}, "in_rev-vdW-DF2": {"space_group": "Pm-3m (221)", "volume_in_Å³_an_atom": 11.95, "shortest_distances_in_Å": {"Al–Al": 2.881, "Al–Ni": 2.495, "Ni–Ni": 2.881}, "structure": {"cell": {"a_Å": 2.881, "b_Å": 2.881, "c_Å": 2.881, "alpha": 90.0, "beta": 90.0, "gamma": 90.0}, "fractional_positions": "Al 0.5000 0.5000 0.5000; Ni 0.0000 0.0000 0.0000"}, "phonons": {"atoms_in_the_supercell": 80, "highest_in_cm⁻¹_with_no_LO–TO_splitting": 362, "zero_point_energy_in_eV_an_atom": 0.042, "entropy_at_298_K_in_J/K_a_mole_of_formula_units": 53.2}}, "relaxed_in_each_other_functional": {"r²SCAN+rVV10": {"volume_changes_by_percent": -2.4}, "optB88-vdW": {"volume_changes_by_percent": 0.7}, "RPBE": {"volume_changes_by_percent": 3.8}}, "run_times": ["rev-vdW-DF2 relaxation of a crystal (2 atoms): 4 s on 16 vCPUs (AMD EPYC).", "rev-vdW-DF2 single point, with a search for lower electronic states (2 atoms): 7 s on 16 vCPUs (AMD EPYC).", "r²SCAN+rVV10 single point, with a search for lower electronic states (2 atoms): 9 s on 16 vCPUs (AMD EPYC).", "optB88-vdW single point, with a search for lower electronic states (2 atoms): 6 s on 16 vCPUs (AMD EPYC).", "RPBE single point, with a search for lower electronic states (2 atoms): 7 s on 16 vCPUs (AMD EPYC).", "rev-vdW-DF2 forces for phonopy's finite displacements, in the DFT code (80 atoms): 202 s on 16 vCPUs (AMD EPYC).", "r²SCAN+rVV10 relaxation of a crystal (2 atoms): 6 s on 16 vCPUs (AMD EPYC).", "optB88-vdW relaxation of a crystal (2 atoms): 4 s on 16 vCPUs (AMD EPYC).", "RPBE relaxation of a crystal (2 atoms): 4 s on 16 vCPUs (AMD EPYC)."]}